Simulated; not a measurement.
{"step": "AlCl* → Al* + Cl*", "covered_by": "Cl*, 6 in the cell, or 5.9 a nm²", "face": "RhAl(110)", "about": "Part of a network of reactions for the thermal atomic layer deposition of RhAl on itself. The slab was cut from the crystal at rev-vdW-DF2's lattice (a = 2.990 Å), and is 6.4 Å thick, with its lowest 50% of atoms held and Al and Rh outermost. In rev-vdW-DF2 it had the lowest surface energy of 8 endings of 5 low-index faces that aren't polar, each in its smallest cell, at chemical potentials midway between those of the film's equilibria with its two neighbouring solids. In rev-vdW-DF2's tests of this slab with Cl, CO and an adatom, a finer k-mesh than the energies' moved an energy of adsorption by up to 0.04 eV (2.3%), a wider cell (where the site was the same) by 0.009 eV (0.5%), and more held layers by 0.06 eV (3.7%), where the percentages are of those energies' mean size.", "method": "Plane-wave PAW DFT in our DFT code. rev-vdW-DF2 made the structures and vibrations, from starts that learned potentials proposed, and r²SCAN+rVV10, optB88-vdW and RPBE are single points on those structures. optB88-vdW is close kin to rev-vdW-DF2, so their agreement shows little. RPBE has no dispersion, so it binds large fragments too weakly, to the slab and to each other. A star marks what is adsorbed. Energies are electronic, with no zero-point energy unless they say so. PET-MAD ran with D3 dispersion. The slab is Al32Rh32, with its lowest 32 atoms held, in a cell of 1.01 nm² by 22.5 Å, with a dipole correction. Its k-mesh is 2×2 shifted for structures and 3×3 for energies, which are extrapolated from a Gaussian smearing of 0.2 eV. Each energy had a search for lower electronic states. rev-vdW-DF2's also tested for a magnet, and the other methods have spin only where it found one. In a bond or a structure the slab's atoms are marked (s) and the layer's (l), and z is from the slab's highest atom under the layer alone. Atoms count as bonded within 1.22 times the sum of their covalent radii plus 0.1 Å, and hollows of different stacking aren't told apart. Wavenumbers are with the slab held still, so by the reduced mass the stretch of a bond to one of its atoms is too low, by up to about half where that atom is much the lighter. The layer is held still too, so the stretch of a heavy atom's bond to one of its light atoms can be several times too low. The layer's copies are spectators, and whatever the equation names is added to them. Every structure has that same count, which stay whole on the slab but are arranged anew, and its energy is taken against the layer alone, as its own search arranged it, which needn't be the lowest way. What is added can squeeze the spectators into the rest of a small cell, which can cost more than on a wide face at this coverage. Only a metal atom that is added, bare or in a complex, may bond to spectators, and not if one of its ligands is their like. Any other bond to one counts as another species, and so as another step. Whether such a layer would form, or last at a process's temperature, isn't tested here. Each reactant and product is at its lowest found, in a cell of its own with the whole layer.", "the_layer_alone_in_rev-vdW-DF2": {"copies_by_their_bonds": {"Cl to 1 Al and 1 Rh": 4, "Cl to 1 Al and 2 Rh": 2}}, "search": "The learned potential PET-MAD began 18 scans and 40 guesses with the bonds half made, tried tops in 80 further arrangements of the spectators, and refined the lowest. DFT tried 3 of its lowest paths, and a lower one may exist. Moves between sites, of the spectators too, are taken to be faster than the step.", "known_errors": ["Against 15 barriers of small molecules on Ru, Rh, Ir and NiAl, derived from measurements (three are those of functionals that match molecular beams, one of them RPBE), the mean absolute error was 0.41 eV (46% of the mean size) in rev-vdW-DF2, 0.50 (55%) in r²SCAN+rVV10, 0.35 (39%) in optB88-vdW and 0.16 (18%) in RPBE. On average rev-vdW-DF2 put the 7 from the gas 0.56 eV (77%) too low, the 5 splittings on the surface 0.29 eV (31%) too low and the 3 recombinations 0.28 eV (22%) too high. In rev-vdW-DF2, 29 differences between them of over 0.2 eV (0.87 on average) were 58% off, and 86% had the right sign. So rev-vdW-DF2 missed our pass mark (0.2 eV and 25%, with differences under 50% off and 85% right in sign). RPBE met it. Trends between faces are barely tested. No measured case had a halogen, a precursor or a large ligand, or was on Mo or a silicide.", "In all 26 whole reactions that were checked against tabulated enthalpies (of metal halides, carbonyls and RuO₄), all four methods put the way from the gaseous precursor to the film too far uphill, by a mean 1.6 to 1.9 eV a molecule (47% to 57% of the mean size). Their spread doesn't show this error, and how it's shared among the steps is unknown.", "That check is of clean faces. Among spectators only two values were checked, water's binding among O on Ru and CO's barrier to burning among O on Rh (with 0.44 of a layer, against the measured 0.5), and the mean absolute error was 0.18 eV (20% of the mean size) in rev-vdW-DF2, 0.33 (37%) in r²SCAN+rVV10, 0.18 (21%) in optB88-vdW and 0.27 (30%) in RPBE. These are too few for a pass.", "A lower arrangement may exist. A fragment that is no step's reactant has seldom had such a start.", "Of 161 random states and tops on covered faces, a search twice as long from another seed found one lower by over 0.1 eV for 29 (18%), by 1.12 eV at most, and only a higher one for 25. It found one for 1 of the 2 that had none.", "In 14 random cases with no spin in the narrower cells, VASP's r²SCAN+rVV10 gave the saddles' heights over their two ends within 0.008 eV of this program's on average (1.0% of their mean size), and 0.04 eV at worst."], "outcome": "On the lowest proposed path DFT couldn't converge this step's saddle, so the barrier is only an estimate, which may be too high or too low. The top is no stationary point: DFT relaxed it with its reacting coordinates held where PET-MAD's path was highest, and with springs on any other bond within the adsorbate that was about to part. Its distances from the slab were held too, as a first relaxation slid away from that point or was otherwise unsound. ", "top_above_the_reactants_eV": {"clean": {"rev-vdW-DF2": 0.94, "r²SCAN+rVV10": 1.05, "optB88-vdW": 0.96, "RPBE": 1.28}}, "top_above_the_free_molecule_eV": {"clean": {"rev-vdW-DF2": -2.09, "r²SCAN+rVV10": -2.51, "optB88-vdW": -2.0, "RPBE": -1.4}}, "top_above_the_products_eV": {"clean": {"rev-vdW-DF2": 0.17, "r²SCAN+rVV10": 0.23, "optB88-vdW": 0.14, "RPBE": 0.11}}, "reaction_energy_eV": {"covered": {"rev-vdW-DF2": 1.26, "r²SCAN+rVV10": 1.45, "optB88-vdW": 1.3, "RPBE": 1.77, "range": "0.51 eV, 35% of their mean size (0.19 eV without RPBE)", "signs": "agree"}, "clean": {"rev-vdW-DF2": 0.78, "r²SCAN+rVV10": 0.82, "optB88-vdW": 0.82, "RPBE": 1.17}}, "in_rev-vdW-DF2": {"apart": {"AlCl*": "Al to 2 Al and 2 Rh", "Al*": "Al to 2 Al and 2 Rh", "Cl*": "Cl to 1 Al and 2 Rh"}, "at_the_top": {"bonds_to_the_slab_Å": {"Al1–Rh(s)": [2.38, 2.51], "Al1–Al(s)": [2.78, 3.0], "Cl2–Al(s)": [2.29]}, "bader_charge_e": 0.41, "bader_charges_e": {"Al1": 1.17, "Cl2": -0.76}, "work_function_eV": {"the_layer_alone": 5.65, "with_it": 5.54}, "wavenumbers_cm-1": "51i 89 109 159 234 262", "to_the_nearest_spectators_Å": ["Al1–Cl(l) 3.12", "Cl2–Cl(l) 3.63", "Al1–Cl(l) 3.67"]}}, "doubts": ["The barrier to getting through the layer from the gas has no estimate here, and may be what limits this step.", "Some of these results are doubtful; see the notes after them."], "notes_on_the_results": {"doubts": ["In rev-vdW-DF2 3 of 5 starts of AlCl* didn't stay as they were. The lowest of those bonded to a spectator, or changed or pushed off one, 0.45 eV below the given state, which may be short-lived.", "In rev-vdW-DF2 1 of 4 starts of Al* didn't stay as they were. The lowest of those bonded to a spectator, or changed or pushed off one, 0.93 eV below the given state, which may be short-lived."]}, "run_times": ["a search for a fragment's layers with the learned potential PET-MAD (80 atoms): 2,173 s on 16 vCPUs (AMD EPYC).", "anneals by molecular dynamics, and relaxations with a learned potential, and not DFT (70 atoms): 98 s on one shared H100.", "relaxations with a learned potential, and not DFT (70 atoms): 1 s on one shared H100.", "rev-vdW-DF2 relaxation of a slab in our DFT code, 5 runs (70 atoms): 57 to 90 s each on 16 vCPUs (AMD EPYC, Intel Xeon).", "rev-vdW-DF2 single point on a slab in our DFT code, with a search for lower electronic states, 3 runs (70 to 72 atoms): 21 to 215 s each on 16 vCPUs (AMD EPYC).", "a search for a fragment's poses with the learned potential PET-MAD (66 atoms): 91 s on 16 vCPUs (AMD EPYC).", "a search for a step's saddles with the learned potential PET-MAD, 2 runs (66 to 72 atoms): 384 to 838 s each on 16 vCPUs (AMD EPYC).", "a search for a fragment's poses among spectators with the learned potential PET-MAD (72 atoms): 251 s on 16 vCPUs (Intel Xeon).", "rev-vdW-DF2 search for a saddle and its ends in our DFT code, with the learned potential PET-MAD choosing the steps, 2 runs (72 atoms): 1,566 to 3,358 s each on 16 vCPUs (AMD EPYC, Intel Xeon).", "r²SCAN+rVV10 single point on a slab in our DFT code, with a search for lower electronic states, 2 runs (70 to 72 atoms): 107 to 269 s each on 16 vCPUs (AMD EPYC, Intel Xeon).", "optB88-vdW single point on a slab in our DFT code, with a search for lower electronic states, 2 runs (70 to 72 atoms): 35 to 41 s each on 16 vCPUs (AMD EPYC).", "RPBE single point on a slab in our DFT code, with a search for lower electronic states, 2 runs (70 to 72 atoms): 20 to 28 s each on 16 vCPUs (AMD EPYC).", "rev-vdW-DF2 relaxation of a held top in our DFT code, with the learned potential PET-MAD choosing the steps, 2 runs (72 atoms): 135 to 292 s each on 16 vCPUs (Intel Xeon).", "rev-vdW-DF2 force constants of an adsorbate by finite differences in our DFT code (72 atoms): 109 s on 16 vCPUs (AMD EPYC)."]}